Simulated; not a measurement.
{"film": "RuSi", "face": "CsCl-type RuSi(110)", "precursor": "Ru(acac)2(CO)2", "co_reactants": ["SiH2Cl2"], "abbreviations": {"Hacac": "acetylacetone (enol), C5H8O2", "acac": "acetylacetonate, C5H7O2"}, "about": "A calculated cycle of thermal atomic layer deposition (ALD), in growth on one face of the film itself, so it says nothing of nucleation on another material. Its values are calculated, and use a measurement only where they say so. The precursor and the process may never have been tried, and volatility wasn't calculated. * marks an adsorbed species, (g) a gas and (s) a solid. Formulas show which atoms are joined, and no multiple bonds.", "caveat": "In rev-vdW-DF2's tests of this slab with Cl, CO and an adatom, a finer k-mesh than the energies' moved an energy of adsorption by up to 0.03 eV (1.5%), a wider cell (where the site was the same) by 0.02 eV (1.1%), and more held layers by 0.04 eV (2.2%), where the percentages are of those energies' mean size. The film is taken to be this form of the crystal, though it may grow in another, or be amorphous.", "series": ["Thermal ALD on CsCl-type RuSi(110) with SiH2Cl2, in which the metal's precursor changes", "Thermal ALD on CsCl-type RuSi(110) from Ru(acac)2(CO)2, in which the co-reactant changes", "Thermal ALD from Ru(acac)2(CO)2 and SiH2Cl2, in which the film or its face changes"], "conditions": "Ru(acac)2(CO)2 at 10 Pa for 2 s, then SiH2Cl2 at 100 Pa for 10 s, each followed by 5 s in vacuum.", "method": {"slab": "The slab was cut from the crystal at rev-vdW-DF2's lattice (a = 2.931 Å), and is 6.3 Å thick, with its lowest 50% of atoms held and Ru and Si outermost. In rev-vdW-DF2 it had the lowest surface energy of 8 endings of 5 low-index faces that aren't polar, each in its smallest cell, at chemical potentials midway between those of the film's equilibria with its two neighbouring solids.", "dft": "Plane-wave PAW DFT in our DFT code. Each adsorbed fragment and each step was calculated alone on a slab about 11 to 14 Å wide. Learned potentials proposed poses and paths, and rev-vdW-DF2 gave the structures and the adsorbates' harmonic vibrations. r²SCAN+rVV10, optB88-vdW and RPBE are single points on those. optB88-vdW is close kin to rev-vdW-DF2, so their agreement shows little. RPBE has no dispersion, and can leave a molecule unbound on those structures, which acts as a false barrier to its landing, so its kinetics means little for bulky precursors.", "network": "The steps were listed by rule: the loss of each ligand, the scissions of small fragments, chosen transfers of H and of ligands, and the ways to volatile products. A step outside that list may be faster. A metal complex or silane that any of our cycles doses is taken only in the pose in which it lands, even where a step makes it on the face. Some have a form that is lower by 0.2 to about 2 eV, so such a step can be far too slow. A larger ligand breaks down only by the one or two routes that a rough search with the learned potential PET-MAD found easiest, and takes H in one order. That choice matters: for one Ru precursor, adding other cycles' carbon fragments cut the growth 7 to 600 times, and the precursor's own deposition thousands of times.", "rates": "Harmonic transition-state theory, on the adsorbates' own modes less a saddle's lowest, with those under 50 cm⁻¹ raised to that, and ideal gases with their full entropy. There's no tunnelling, and equivalent paths count once. Diffusion and a molecule's landing in its adsorbed state are assumed to have no barrier. An atom joins or leaves a solid, with no barrier, as a bare adatom. On a flat face a lone one usually lies well above the solid, so the last ligand may leave more easily at a real step or island. A metal atom can also do so with one of the face's O, as at a kink, and in a further run with one halogen. Either can give etching, which may or may not be real. Where DFT's layers of a compound film's own elements, or of Al or Zn, gather into islands, atoms also pass straight between those and the solids, which can speed etching as well as growth, though a step's values are a lone adatom's. Other atoms first have to leave theirs.", "simulation": "Our own mean-field rate equations, with 15 sites a nm² and nothing fitted to measurements, ran from the clean face for up to 100 cycles. Residues can go on building up for thousands, so even a growth that isn't marked as still changing may later fall, or stop. By-products never return, one with a metal, Si or B but no C or H leaves no faster than its vapour pressure in that functional allows (where it isn't also a reactant, and the calculated solids and 100 Pa of O2 can make it up; RPBE's is often many powers of ten above the others', and can give false etching), and the face keeps its structure. In a cycle, residues stay on top and block the face, and a solid that their chemical potentials favour is only noted. The precursor was also run by itself, on the steps that all its cycles on this face share, and once more with its metal's carbides, nitrides, oxides and phosphides free to grow and one atomic layer of the film within reach. Any carbon of its own can also become graphite, with no barrier, in a third such run, and in no other. In those three its own O, and its N except on a nitride, are crowded as its other fragments are. No other solid has a surface of its own, so the model can miss the growth of an oxide that ends a real window. The cycles ended sooner only where they repeated exactly, or were very slow to integrate. Any others are marked as still changing if their deposit varied by over 5% plus 0.005 atoms a nm² in the last 30, unless they swing. A swing's mean can depend on the time steps. The metal and each calculated compound of the film's two elements can grow, with no barrier to nucleation or to mixing, though a bare metal atom reaches a compound only through its pure solid, and one atomic layer of the earlier film can react in each cycle, or in the whole of a reactant's run by itself. Many windows rest on that depth. Si or B that nothing takes up stays adsorbed, so its dose limits itself by assumption. Bare foreign adatoms that are under 1e-20 a site name no solid, unless the face also holds islands of them, or bare carbon chains. A gas whose solids weren't calculated is assumed to have another halide's vapour pressure: RuCl3 takes RuI3's. In rev-vdW-DF2 at 300 °C, 37 pairs of one metal's like chlorides, bromides and iodides, of which at least one was under 100 Pa, differed by a mean 0.8 powers of ten (6% of the free energy of vaporisation), and Mo's and Rh's fluorides by up to 4.", "crowding": "A fragment's binding weakens as in DFT's layers of it, or of one with the same two or more atoms other than H, and steeply beyond the densest, which a small cell can make too sharp for a large ligand. Any other, and NH3, is raised by the layer's spreading pressure times its van der Waals footprint, and if it's volatile by at most its binding. Any attraction in DFT's layers is left out, unless single atoms gather into islands. A gas with a calculated vapour pressure counts as volatile above 1e-4 Pa, a sharp switch that can itself start or stop the growth. Only this cycle's own layers lend their curves, so another cycle on this face may crowd the same fragment differently. A molecule that may lie on top of the layer takes almost no room, so one that evaporates slowly can pile up past a layer. A metal complex's saddle is raised as its reactants are, and any other by the mean of its two sides. There are no hydrogen bonds between unlike species, so NH3 and H2O are hindered too much. In 5678 of our rev-vdW-DF2 calculations of a fragment or a saddle in a layer of another, made after this rule was chosen, the mean rise was 0.52 eV, and 0.80 eV by this rule, whose mean error was 0.50 eV (77% of the rises' mean size). 40% of those layers were of O, CO, Cl or F, and 75% on pure metals. A full layer can jam, since a step's products need their whole size in it, which can give a false lack of growth. Growth can be very sensitive to those sizes: making one residue 7% smaller cut one cycle's a hundredfold, and giving fragments that differ only in H their own sizes, in place of one, moved some onsets by over 200 K, in several functionals alike. The model also assumes that H crowds only H, that bare metal atoms crowd only each other, that a co-reactant's own O, N, halogen, Si, B, Al or Zn species crowd only each other (but for O beside a halide or oxide precursor), and that all the rest crowd each other. In DFT's layers those groups do crowd each other. The assumption stands in for a real layer's defects and for reactions on top of it, so the groups' amounts can add up to more than a real face holds. One further run has a single group. Where a layer was calculated in two cells, and its lone fragment binds more strongly in the wider one than in the narrower, that gain is left out, as is any smaller repulsion."}, "checks_against_measurements": ["This model missed our pass mark against published processes (70% of each outcome right, and temperatures within 50 K, better than guessing their median and 75% in order). So did an earlier version, whose cases guided its changes. It ran at its own doses, on flat faces, and is fitted to no case, but wasn't built blind to any. Growth counted, self-limited or not, at any temperature that the paper tried, unless one foreign solid stayed favoured. The figures are rev-vdW-DF2's. Its new cases are too few for a pass. Of 6 processes that grew the metal, it grew it in 3, but all of those are just old cases with one more dose. In 6 that grew an oxide or a nitride, it grew no metal, but nothing else either. For 7 precursors, its temperatures of decomposition were a mean 219 K from the published ones (42% of the absolute temperature; +162 K with its sign), or 120 K (23%; +40 K) if their carbon can become graphite, against 85 K for guessing their median. Many of the published ones are only upper bounds, and one is disputed. On the old cases, which are no test of the changes, it grew the metal in 19 of the 24 that did (RPBE in 4, and rev-vdW-DF2 in 2 if every adsorbate crowds every other), and wrongly in 3 of the 11 that didn't. It was off by 78 K (16%; +58 K) in 18 lowest reported temperatures of growth, against 47 K for guessing, and by 267 K (50%; +255 K) in 8 of decomposition, or 126 K (24%; +37 K) with graphite, against 86 K. Temperatures outside 50 to 650 °C count as those ends, and without graphite 9 of the 15 precursors didn't decompose below 650 °C. Most of the processes that grew the metal burn the ligands of Ru, Rh or Ir, and none confirms the model's growth from a chloride, or of a silicide or an aluminide.", "Against the tabulated enthalpies of 26 whole reactions of 12 precursors (halides, carbonyls and RuO₄), for each molecule of precursor, the mean absolute error was 1.57 eV (47% of the mean size) in rev-vdW-DF2, 1.59 (47%) in r²SCAN+rVV10, 1.94 (57%) in optB88-vdW and 1.76 (52%) in RPBE. Every one was too far uphill in every method, so the methods' spread doesn't show this error. VASP repeated three of them in all but RPBE, and was a further 0.05 to 0.36 eV uphill (2% to 13% of the error). In rev-vdW-DF2, 93 differences between them of over 0.3 eV (5.1 on average) were 15% off, and 95% had the right sign. So rev-vdW-DF2 missed our pass mark (0.5 eV and 15%). For 3 that burn two precursors' ligands, the mean absolute error was 5.53 eV (8.9% of the mean size) in rev-vdW-DF2, 4.46 (7.1%) in r²SCAN+rVV10, 5.67 (9.1%) in optB88-vdW and 4.88 (7.8%) in RPBE. So rev-vdW-DF2 missed our pass mark (the same).", "Against 15 barriers of small molecules on Ru, Rh, Ir and NiAl, derived from measurements (three are those of functionals that match molecular beams, one of them RPBE), the mean absolute error was 0.41 eV (46% of the mean size) in rev-vdW-DF2, 0.50 (55%) in r²SCAN+rVV10, 0.35 (39%) in optB88-vdW and 0.16 (18%) in RPBE. On average rev-vdW-DF2 put the 7 from the gas 0.56 eV (77%) too low, the 5 splittings on the surface 0.29 eV (31%) too low and the 3 recombinations 0.28 eV (22%) too high. In rev-vdW-DF2, 29 differences between them of over 0.2 eV (0.87 on average) were 58% off, and 86% had the right sign. So rev-vdW-DF2 missed our pass mark (0.2 eV and 25%, with differences under 50% off and 85% right in sign). RPBE met it. Trends between faces are barely tested. No measured case had a halogen, a precursor or a large ligand, or was on Mo or a silicide.", "Against 9 binding energies of H, O and small molecules on Ru, Rh and Ir, derived from measurements, the mean absolute error was 0.33 eV (29% of the mean size) in rev-vdW-DF2, 0.49 (43%) in r²SCAN+rVV10, 0.33 (29%) in optB88-vdW and 0.29 (25%) in RPBE. In rev-vdW-DF2, all of them were too strong. RPBE's error is mostly that of NH₃ and two alkanes, which it binds too weakly or not at all. In rev-vdW-DF2, 7 differences between them of over 0.2 eV (0.61 on average) were 25% off, and 100% had the right sign. So rev-vdW-DF2 missed our pass mark (0.2 eV and 25%, with differences under 50% off and 85% right in sign). Trends between faces are barely tested. No measured case had a halogen, a precursor or a large ligand, or was on Mo or a compound."], "this_network": {"fragments": 93, "steps": {"with a saddle": 131, "with no saddle on their lowest proposed path": 2, "with an estimated top": 3, "dropped, since a fragment of theirs falls apart by itself": 1, "left out for want of a value": 1}, "layers": 17, "left_out": ["Ru(acac)2(CO)2* + H* → Ru(acac)(CO)2* + Hacac*"]}, "how_steps_are_given": "Each functional's list is the reaction energy and the barrier (electronic, in eV), and log10 of the rate constant per second at 200, 300 and 400 °C. All are for the bare face, and count from reactants that lie apart, so crowding changes them. A rate is the constant times each reactant's coverage, and a landing's is for one site at its dose's pressure. The bonds and the prefactor are rev-vdW-DF2's, and the prefactor goes with the electronic barrier at 300 °C. The lists of fastest steps rank only scissions, chosen transfers and desorption, and not additions or most other reverse steps, which may be faster.", "cycle": {"simulation": "rev-vdW-DF2's at 450 °C", "outcome": "self-limited growth, off the film's composition, with solid SiO2 favoured", "its last cycle's balance for each Ru atom, to two figures, without traces but with side reactions, which an endless supply of gas can make huge": "Ru(acac)2(CO)2(g) + 950000 SiH2Cl2(g) → 0.5 Ru2Si3(s) + 0.31 SiHCl3(g) + 0.084 CH3CCH(g) + 950000 SiCl2(g) + 0.18 C2H4(g) + 0.049 SiH3Cl(g) + 2.9 C2H2(g) + 5.5 CO(g) + 950000 H2(g) + 2.7 HCl(g) + 0.45 H2O(g)", "route": "One closed route along that cycle's net flows, for one unit of Ru2Si3. Others run beside it, so its net reaction needn't be the balance.", "net": {"reaction": "2 Ru(acac)2(CO)2(g) + 9 SiH2Cl2(g) → Ru2Si3(s) + 6 SiCl2(g) + 6 C2H2(g) + 12 CO(g) + 14 H2(g) + 6 HCl(g)", "electronic energy, and free energy at 200, 300 and 400 °C with each gas at 1 bar, in eV": {"rev-vdW-DF2": [40.74, 14.54, 9.86, 5.17], "r²SCAN+rVV10": [45.71, 19.52, 14.84, 10.14], "optB88-vdW": [40.78, 14.58, 9.9, 5.21], "RPBE": [36.25, 10.06, 5.38, 0.68]}, "agreement": "The functionals agree on the sign at 300 °C, where they differ by up to 9.46 eV, or 95% of its mean size.", "by_other_methods": {"about": "Enthalpy at 298 K, partly from measurement. The gases and the solid's free atoms are in each method, in Gaussians, with rev-vdW-DF2's vibrations. The atoms condense by their elements' measured enthalpies of sublimation (CRC Handbook, 2000), and a compound forms from its elements in rev-vdW-DF2. It has no spin–orbit coupling, whose lowering of a heavy atom would put deposition further downhill. No rate or simulation uses it. Against the tabulated enthalpies of 12 reductions of gaseous halides and oxides by H₂, the mean absolute error was 0.46 eV (20% of the mean size) in ωB97M-V, 0.55 (23%) in ωB97M(2) and 0.35 (15%) in CCSD(T). So ωB97M-V missed our pass mark (0.5 eV and 15%). On the 26 reactions by which the slabs' methods were checked, the mean absolute error was 0.72 eV (21% of the mean size) in ωB97M-V, 0.85 (25%) in ωB97M(2) and 0.32 (9.4%) in CCSD(T). On the 3 that burn ligands, the mean absolute error was 1.68 eV (2.7% of the mean size) in ωB97M-V, 1.68 (2.7%) in ωB97M(2) and 0.32 (2.1%) in CCSD(T) (on the 1 that gave a value). No scored case had Rh or Ir.", "enthalpy_at_25_°C_eV": {"CCSD(T)": 33.04, "ωB97M-V": 33.64, "ωB97M(2)": 34.76}}}, "doses": [{"dose": "Ru(acac)2(CO)2", "sum": "2 Ru(acac)2(CO)2(g) + 3 Si* → Ru2Si3(s) + 12 CO(g) + 14 H2(g) + 6 C2*", "steps": [{"step": "Ru(acac)2(CO)2(g) → Ru(acac)2(CO)2*", "times": "2", "rev-vdW-DF2": [-1.09, 0.0, 3.6, 3.6, 2.7], "r²SCAN+rVV10": [-1.26, 0.0, 3.6, 3.6, 3.6], "optB88-vdW": [-1.13, 0.0, 3.6, 3.6, 3.0], "RPBE": [1.85, 1.85, -25.3, -21.8, -19.3]}, {"step": "Ru(acac)2(CO)2* → Ru(acac)2(CO)* + CO*", "times": "2", "rev-vdW-DF2": [-1.33, 0.41, 9.3, 10.1, 10.6], "r²SCAN+rVV10": [-1.46, 0.31, 10.3, 11.0, 11.4], "optB88-vdW": [-1.29, 0.35, 9.9, 10.6, 11.1], "RPBE": [-1.51, 0.19, 11.6, 12.0, 12.3], "log10_prefactor": 13.7}, {"step": "Ru(acac)2(CO)* → Ru(acac)(CO)* + acac*", "times": "2", "rev-vdW-DF2": [0.38, 9.0, 9.6, 10.1], "r²SCAN+rVV10": [-0.29, 0.51, 7.6, 8.5, 9.1], "optB88-vdW": [-0.29, 0.32, 9.6, 10.1, 10.5], "RPBE": [-0.09, 0.47, 8.1, 8.8, 9.4], "log10_prefactor": 13.0}, {"step": "Ru(acac)(CO)* → Ru(acac)* + CO*", "times": "2", "rev-vdW-DF2": [0.49, 0.9, 4.2, 5.9, 7.0], "r²SCAN+rVV10": [0.55, 1.03, 2.8, 4.7, 6.1], "optB88-vdW": [0.45, 0.81, 5.1, 6.7, 7.7], "RPBE": [-0.34, 0.42, 9.2, 10.1, 10.6], "log10_prefactor": 13.7}, {"step": "Ru(acac)* → Ru(CH3C(O)CC(CH3)O)* + H*", "times": "2", "rev-vdW-DF2": [0.1, 0.99, 3.3, 4.8, 5.9], "r²SCAN+rVV10": [0.12, 1.11, 2.1, 3.8, 5.1], "optB88-vdW": [0.28, 1.03, 2.8, 4.4, 5.6], "RPBE": [0.83, 1.64, -3.6, -0.9, 1.1], "log10_prefactor": 13.5}, {"step": "Ru(CH3C(O)CC(CH3)O)* → Ru* + CH3C(O)CC(CH3)O*", "times": "2", "rev-vdW-DF2": [0.54, 5.3, 6.6, 7.5], "r²SCAN+rVV10": [0.51, 0.7, 4.9, 6.2, 7.1], "optB88-vdW": [0.28, 0.36, 8.4, 9.1, 9.6], "RPBE": [0.32, 0.63, 5.6, 6.8, 7.6], "log10_prefactor": 12.3}, {"step": "acac* → CH3C(O)CC(CH3)O* + H*", "times": "2", "rev-vdW-DF2": [-0.08, 0.59, 8.6, 9.5, 10.1], "r²SCAN+rVV10": [0.0, 0.64, 8.0, 9.0, 9.7], "optB88-vdW": [-0.17, 0.62, 8.2, 9.2, 9.9], "RPBE": [-0.27, 0.44, 10.2, 10.8, 11.3], "log10_prefactor": 14.7}, {"step": "CH3C(O)CC(CH3)O* → CH3CCC(CH3)O* + O*", "times": "4", "rev-vdW-DF2": [-0.03, 1.03, 2.1, 3.8, 5.1], "r²SCAN+rVV10": [-0.16, 0.92, 3.2, 4.8, 5.9], "optB88-vdW": [0.05, 1.18, 0.5, 2.5, 4.0], "RPBE": [0.46, 1.62, -4.2, -1.3, 0.7], "log10_prefactor": 12.9}, {"step": "CH3CCC(CH3)O* → CH3C(O)CCCH2* + H*", "times": "4", "rev-vdW-DF2": [0.38, 0.73, 6.2, 7.3, 8.1], "r²SCAN+rVV10": [0.28, 0.63, 7.2, 8.2, 8.9], "optB88-vdW": [0.54, 0.92, 4.2, 5.7, 6.8], "RPBE": [0.58, 0.93, 4.1, 5.6, 6.7], "log10_prefactor": 13.8}, {"step": "CH3C(O)CCCH2* → CH3CCCCH2* + O*", "times": "4", "rev-vdW-DF2": [0.41, 1.15, 1.4, 3.5, 4.9], "r²SCAN+rVV10": [0.35, 1.17, 1.2, 3.3, 4.8], "optB88-vdW": [0.39, 1.1, 2.0, 4.0, 5.4], "RPBE": [0.72, 0.8, 3.0, 4.5], "log10_prefactor": 13.6}, {"step": "CH3CCCCH2* → CH2CCCCH2* + H*", "times": "4", "rev-vdW-DF2": [0.32, 0.78, 5.7, 6.9, 7.8], "r²SCAN+rVV10": [0.28, 0.78, 5.7, 6.9, 7.8], "optB88-vdW": [0.38, 0.89, 4.5, 6.0, 7.0], "RPBE": [0.49, 0.94, 4.0, 5.5, 6.6], "log10_prefactor": 13.8}, {"step": "CH2CCCCH2* → CH2CC* + CH2C*", "times": "4", "rev-vdW-DF2": [-0.22, 0.8, 5.4, 6.8, 7.9], "r²SCAN+rVV10": [-0.19, 0.91, 4.2, 5.9, 7.0], "optB88-vdW": [-0.29, 0.74, 6.0, 7.4, 8.3], "RPBE": [-0.34, 0.67, 6.8, 8.0, 8.9], "log10_prefactor": 13.9}, {"step": "CH2CC* → CH2C* + C*", "times": "4", "rev-vdW-DF2": [0.08, 1.48, -3.0, -0.3, 1.6], "r²SCAN+rVV10": [-0.04, 1.4, -2.2, 0.3, 2.1], "optB88-vdW": [0.13, 1.59, -4.2, -1.3, 0.7], "RPBE": [0.53, 1.86, -7.1, -3.7, -1.3], "log10_prefactor": 12.6}, {"step": "CH2C* → CHC* + H*", "times": "8", "rev-vdW-DF2": [0.85, 1.44, -0.5, 2.0, 3.7], "r²SCAN+rVV10": [0.84, 1.44, -0.5, 2.0, 3.7], "optB88-vdW": [0.92, 1.54, -1.6, 1.1, 2.9], "RPBE": [0.91, 1.51, -1.3, 1.3, 3.2], "log10_prefactor": 14.6}, {"step": "CHC* → C2* + H*", "times": "8", "rev-vdW-DF2": [0.86, 1.57, -2.7, 0.1, 2.0], "r²SCAN+rVV10": [0.96, 1.71, -4.2, -1.2, 0.9], "optB88-vdW": [0.74, 1.4, -0.9, 1.5, 3.2], "RPBE": [0.86, 1.6, -3.0, -0.2, 1.7], "log10_prefactor": 13.8}, {"step": "C2* → 2 C*", "times": "2", "note": "Its top isn't a converged saddle, but is held where a learned potential's was.", "rev-vdW-DF2": [0.04, -0.1, 2.1, 3.7], "r²SCAN+rVV10": [-0.17, 1.29, -0.5, 1.9, 3.5], "optB88-vdW": [0.14, 1.34, -1.0, 1.4, 3.1], "RPBE": [0.55, 1.57, -3.5, -0.6, 1.4], "log10_prefactor": 13.2}, {"step": "C* + O* → CO*", "times": "8", "rev-vdW-DF2": [-0.97, 1.85, -6.1, -2.7, -0.3], "r²SCAN+rVV10": [-0.8, 2.07, -8.4, -4.6, -1.9], "optB88-vdW": [-0.95, 1.83, -5.9, -2.5, -0.1], "RPBE": [-1.68, 1.66, -4.0, -1.0, 1.2], "log10_prefactor": 13.6}, {"step": "CO* → CO(g)", "times": "12", "rev-vdW-DF2": [1.77, 1.77, -2.3, 0.8, 3.0], "r²SCAN+rVV10": [1.87, 1.87, -3.4, -0.1, 2.2], "optB88-vdW": [1.72, 1.72, -1.7, 1.3, 3.4], "RPBE": [1.4, 1.4, 1.7, 4.1, 5.7], "log10_prefactor": 16.4}, {"step": "2 H* → H2*", "times": "14", "rev-vdW-DF2": [0.1, 0.2, 10.9, 11.2, 11.5], "r²SCAN+rVV10": [0.07, 0.17, 11.2, 11.5, 11.7], "optB88-vdW": [0.12, 0.24, 10.4, 10.8, 11.2], "RPBE": [0.05, 0.16, 11.3, 11.6, 11.8], "log10_prefactor": 12.9}, {"step": "H2* → H2(g)", "times": "14", "rev-vdW-DF2": [0.35, 0.35, 11.5, 12.1, 12.4], "r²SCAN+rVV10": [0.48, 0.48, 10.1, 10.9, 11.4], "optB88-vdW": [0.26, 0.26, 12.5, 12.8, 13.1], "RPBE": [0.13, 0.13, 13.0, 13.1, 13.1], "log10_prefactor": 15.1}, {"step": "Ru* → Ru(s)", "times": "2", "reaction_energy_eV": {"rev-vdW-DF2": -1.86, "r²SCAN+rVV10": -1.65, "optB88-vdW": -1.77, "RPBE": -1.63}}, {"step": "2/3 Ru(s) + Si* → 1/3 Ru2Si3(s)", "times": "3", "reaction_energy_eV": {"rev-vdW-DF2": -1.12, "r²SCAN+rVV10": -1.31, "optB88-vdW": -1.09, "RPBE": -1.26}}]}, {"dose": "SiH2Cl2", "sum": "9 SiH2Cl2(g) + 6 C2* → 6 SiCl2(g) + 6 C2H2(g) + 6 HCl(g) + 3 Si*", "steps": [{"step": "SiH2Cl2(g) → SiH2Cl2*", "times": "9", "rev-vdW-DF2": [-1.69, 0.0, 4.9, 4.9, 4.8], "r²SCAN+rVV10": [-1.89, 0.0, 4.9, 4.9, 4.8], "optB88-vdW": [-1.51, 0.0, 4.9, 4.9, 4.8], "RPBE": [-0.79, 0.0, 4.9, 4.9, 4.8]}, {"step": "SiH2Cl2* → SiHCl2* + H*, with no saddle by assumption", "times": "9", "note": "Many starts of SiH2Cl2* fell apart as they relaxed on the learned potential PET-MAD, so the simulation lets it split and rejoin with no saddle, beside any path that has one. DFT didn't test that.", "reaction_energy_eV": {"rev-vdW-DF2": -0.05, "r²SCAN+rVV10": 0.0, "optB88-vdW": -0.08, "RPBE": -0.04}}, {"step": "SiHCl2* → SiHCl* + Cl*", "times": "3", "rev-vdW-DF2": [0.56, 0.73, 5.2, 6.5, 7.5], "r²SCAN+rVV10": [0.67, 0.78, 4.6, 6.1, 7.1], "optB88-vdW": [0.54, 0.79, 4.6, 6.1, 7.1], "RPBE": [0.67, 0.86, 3.9, 5.4, 6.5], "log10_prefactor": 13.0}, {"step": "SiHCl2* → SiCl2* + H*", "times": "6", "rev-vdW-DF2": [0.14, 0.44, 9.5, 10.2, 10.8], "r²SCAN+rVV10": [0.21, 0.55, 8.3, 9.2, 9.9], "optB88-vdW": [0.14, 0.46, 9.2, 10.0, 10.6], "RPBE": [0.17, 0.5, 8.9, 9.8, 10.4], "log10_prefactor": 14.1}, {"step": "SiCl2* → SiCl2(g)", "times": "6", "rev-vdW-DF2": [2.54, 2.54, -9.3, -4.8, -1.6], "r²SCAN+rVV10": [2.88, 2.88, -12.9, -7.7, -4.1], "optB88-vdW": [2.48, 2.48, -8.6, -4.2, -1.1], "RPBE": [1.82, 1.82, -1.5, 1.6, 3.8], "log10_prefactor": 17.6}, {"step": "SiHCl* → SiCl* + H*", "times": "3", "rev-vdW-DF2": [0.0, 10.5, 11.0, 11.3], "r²SCAN+rVV10": [-0.04, 10.4, 10.9, 11.3], "optB88-vdW": [0.09, 0.44, 9.3, 10.0, 10.5], "RPBE": [0.02, 0.37, 10.0, 10.6, 11.0], "log10_prefactor": 13.9}, {"step": "SiCl* → Cl* + Si*", "times": "3", "rev-vdW-DF2": [0.71, 0.82, 3.9, 5.4, 6.5], "r²SCAN+rVV10": [0.86, 0.99, 2.1, 4.0, 5.2], "optB88-vdW": [0.72, 0.79, 4.2, 5.7, 6.7], "RPBE": [1.0, 1.05, 1.4, 3.4, 4.7], "log10_prefactor": 12.6}, {"step": "C2* + H* → CHC*", "times": "6", "rev-vdW-DF2": [-0.86, 0.71, 5.2, 6.5, 7.4], "r²SCAN+rVV10": [-0.96, 0.75, 4.8, 6.1, 7.1], "optB88-vdW": [-0.74, 0.66, 5.7, 6.9, 7.7], "RPBE": [-0.86, 0.74, 4.8, 6.2, 7.1], "log10_prefactor": 12.7}, {"step": "CHC* + H* → C2H2*", "times": "6", "rev-vdW-DF2": [-0.38, 0.8, 4.3, 5.7, 6.8], "r²SCAN+rVV10": [-0.42, 0.88, 3.4, 5.0, 6.2], "optB88-vdW": [-0.45, 0.82, 4.1, 5.6, 6.6], "RPBE": [-0.46, 0.81, 4.2, 5.7, 6.7], "log10_prefactor": 12.8}, {"step": "C2H2* → C2H2(g)", "times": "6", "rev-vdW-DF2": [1.87, 1.87, -1.9, 1.5, 3.8], "r²SCAN+rVV10": [2.08, 2.08, -4.2, -0.4, 2.2], "optB88-vdW": [1.77, 1.77, -0.8, 2.3, 4.5], "RPBE": [1.11, 1.11, 6.2, 8.1, 9.5], "log10_prefactor": 17.9}, {"step": "Cl* + H* → HCl*", "times": "6", "rev-vdW-DF2": [0.74, 0.8, 4.9, 6.3, 7.3], "r²SCAN+rVV10": [0.75, 0.88, 4.0, 5.6, 6.6], "optB88-vdW": [0.72, 0.8, 4.8, 6.2, 7.2], "RPBE": [0.59, 0.74, 5.5, 6.8, 7.7], "log10_prefactor": 13.3}, {"step": "HCl* → HCl(g)", "times": "6", "rev-vdW-DF2": [0.25, 0.25, 11.9, 12.2, 12.4], "r²SCAN+rVV10": [11.1, 11.6, 11.9], "optB88-vdW": [0.25, 0.25, 11.9, 12.2, 12.4], "RPBE": [-0.18, 0.0, 13.0, 13.1, 13.1], "log10_prefactor": 14.5}]}]}, "competing_reactions": {"fastest_steps_of_each_reactant_and_ligand": {"Ru(acac)2(CO)2*": [{"step": "Ru(acac)2(CO)2* → Ru(acac)2(CO)2(g)", "rev-vdW-DF2": [1.09, 1.09, 10.6, 12.6, 13.1], "r²SCAN+rVV10": [1.26, 1.26, 8.7, 11.1, 12.6], "optB88-vdW": [1.13, 1.13, 10.2, 12.3, 13.1], "RPBE": [-1.85, 0.0, 13.0, 13.1, 13.1], "log10_prefactor": 22.2}, {"step": "Ru(acac)2(CO)2* → Ru(acac)2(CO)* + CO*", "values": "as above"}, {"step": "Ru(acac)2(CO)2* → Ru(acac)(CO)2* + acac*", "note": "Its top is the highest of several saddles.", "rev-vdW-DF2": [-1.58, 0.88, 5.0, 6.6, 7.7], "r²SCAN+rVV10": [-1.62, 0.71, 6.9, 8.1, 9.0], "optB88-vdW": [-1.49, 0.87, 5.1, 6.7, 7.8], "RPBE": [-1.36, 0.87, 5.2, 6.7, 7.8], "log10_prefactor": 14.4}], "SiH2Cl2*": [{"step": "SiH2Cl2* → SiHCl2* + H*, with no saddle by assumption", "values": "as above"}, {"step": "SiH2Cl2* → SiHCl2* + H*", "rev-vdW-DF2": [-0.05, 0.29, 10.8, 11.3, 11.6], "r²SCAN+rVV10": [0.0, 0.39, 9.8, 10.4, 10.9], "optB88-vdW": [-0.08, 0.28, 10.8, 11.3, 11.7], "RPBE": [-0.04, 10.4, 10.9, 11.3], "log10_prefactor": 13.8}, {"step": "SiH2Cl2* → SiH2Cl* + Cl*", "rev-vdW-DF2": [0.29, 0.94, 2.9, 4.7, 5.9], "r²SCAN+rVV10": [0.38, 1.03, 1.9, 3.8, 5.2], "optB88-vdW": [0.24, 0.88, 3.5, 5.2, 6.3], "RPBE": [0.38, 1.0, 2.2, 4.1, 5.4], "log10_prefactor": 12.9}, {"step": "SiH2Cl2* → SiH2Cl2(g)", "rev-vdW-DF2": [1.69, 1.69, -1.0, 2.0, 4.2], "r²SCAN+rVV10": [1.89, 1.89, -3.2, 0.2, 2.6], "optB88-vdW": [1.51, 1.51, 0.8, 3.6, 5.5], "RPBE": [0.79, 0.79, 8.6, 10.0, 10.9], "log10_prefactor": 16.9}], "acac*": [{"step": "acac* → CH3C(O)CC(CH3)O* + H*", "values": "as above"}], "CO*": [{"step": "CO* → CO(g)", "values": "as above"}, {"step": "CO* → C* + O*", "rev-vdW-DF2": [0.97, 2.82, -17.4, -12.3, -8.6], "r²SCAN+rVV10": [0.8, 2.87, -17.9, -12.6, -9.0], "optB88-vdW": [0.95, 2.78, -16.9, -11.9, -8.3], "RPBE": [1.68, 3.33, -22.9, -16.8, -12.5], "log10_prefactor": 12.5}]}, "the_precursor_alone": {"about": "One dose and purge of the precursor on the clean face at 400 °C, in rev-vdW-DF2's simulation.", "gases_given_off_less_taken_up_per_nm2": {"H2(g)": 3.0, "CO(g)": 0.92, "Ru(acac)2(CO)2(g)": -0.44, "C2H2(g)": 0.033, "CH3CHO(g)": 0.03}, "left_on_each_nm2": {"C2*": 1.9, "O*": 1.7, "C*": 0.39}, "one_of_its_routes": "3 RuSi(s) + Ru(acac)2(CO)2(g) → Ru4Si3(s) + 2 CO(g) + 7 H2(g) + 5 C2* + 4 O*", "steps": [{"step": "Ru(acac)2(CO)2(g) → Ru(acac)2(CO)2*", "values": "as above"}, {"step": "Ru(acac)2(CO)2* → Ru(acac)2(CO)* + CO*", "values": "as above"}, {"step": "Ru(acac)2(CO)* → Ru(acac)(CO)* + acac*", "values": "as above"}, {"step": "Ru(acac)(CO)* → Ru(acac)* + CO*", "values": "as above"}, {"step": "Ru(acac)* → Ru(CH3C(O)CC(CH3)O)* + H*", "values": "as above"}, {"step": "Ru(CH3C(O)CC(CH3)O)* → Ru* + CH3C(O)CC(CH3)O*", "values": "as above"}, {"step": "acac* → CH3C(O)CC(CH3)O* + H*", "values": "as above"}, {"step": "CH3C(O)CC(CH3)O* → CH3CCC(CH3)O* + O*", "times": "2", "values": "as above"}, {"step": "CH3CCC(CH3)O* → CH3C(O)CCCH2* + H*", "times": "2", "values": "as above"}, {"step": "CH3C(O)CCCH2* → CH3CCCCH2* + O*", "times": "2", "values": "as above"}, {"step": "CH3CCCCH2* → CH2CCCCH2* + H*", "times": "2", "values": "as above"}, {"step": "CH2CCCCH2* → CH2CC* + CH2C*", "times": "2", "values": "as above"}, {"step": "CH2CC* → CH2C* + C*", "times": "2", "values": "as above"}, {"step": "CH2C* → CHC* + H*", "times": "4", "values": "as above"}, {"step": "CHC* → C2* + H*", "times": "4", "values": "as above"}, {"step": "CO* → CO(g)", "times": "2", "values": "as above"}, {"step": "2 C* → C2*", "note": "Its top isn't a converged saddle, but is held where a learned potential's was.", "rev-vdW-DF2": [-0.04, 0.5, 2.7, 4.3], "r²SCAN+rVV10": [0.17, 1.46, -2.1, 0.6, 2.5], "optB88-vdW": [-0.14, 1.2, 0.7, 2.9, 4.4], "RPBE": [-0.55, 1.02, 2.6, 4.4, 5.7], "log10_prefactor": 13.4}, {"step": "2 H* → H2*", "times": "7", "values": "as above"}, {"step": "H2* → H2(g)", "times": "7", "values": "as above"}, {"step": "Ru* → Ru(s)", "values": "as above"}, {"step": "4 RuSi(s) → Ru4Si3(s) + Si*", "times": "3/4", "reaction_energy_eV": {"rev-vdW-DF2": 1.35, "r²SCAN+rVV10": 1.62, "optB88-vdW": 1.16, "RPBE": 1.5}}, {"step": "4/3 Ru(s) + Si* → 1/3 Ru4Si3(s)", "times": "3/4", "reaction_energy_eV": {"rev-vdW-DF2": -1.29, "r²SCAN+rVV10": -1.57, "RPBE": -1.47}}]}, "by_thermodynamics": {"about": "Each reactant's most favourable overall reaction by itself or with the film, whatever its rate, among the calculated solids and this network's gases, by rev-vdW-DF2's free energy at 300 °C.", "Ru(acac)2(CO)2": {"reaction": "3 RuSi(s) + Ru(acac)2(CO)2(g) → 3 SiO2(s) + 4 Ru(s) + 17/2 C(s) + 7/2 CH4(g)", "electronic energy, and free energy at 200, 300 and 400 °C with each gas at 1 bar, in eV": {"rev-vdW-DF2": [-14.03, -14.71, -14.82, -14.9], "r²SCAN+rVV10": [-14.94, -15.63, -15.73, -15.82], "optB88-vdW": [-15.09, -15.77, -15.88, -15.97], "RPBE": [-11.25, -11.94, -12.04, -12.13]}, "agreement": "The functionals agree on the sign at 300 °C, where they differ by up to 3.84 eV, or 26% of its mean size."}, "SiH2Cl2": {"reaction": "RuSi(s) + SiH2Cl2(g) → 1/2 Ru2Si3(s) + 1/2 SiCl4(g) + H2(g)", "electronic energy, and free energy at 200, 300 and 400 °C with each gas at 1 bar, in eV": {"rev-vdW-DF2": [-0.4, -0.57, -0.59, -0.62], "r²SCAN+rVV10": [-0.5, -0.53, -0.56], "optB88-vdW": [-0.39, -0.56, -0.59, -0.62], "RPBE": [-0.23, -0.4, -0.43, -0.46]}}}, "decomposition_in_the_gas": {"method": "Single points in Gaussian bases in our DFT code, on PBE0-D3(BJ) structures, for the single steps that a search with the learned potential OrbMol-v2 found likeliest. Saddles have transition-state theory's rates, and bonds that break without one a ceiling, from rejoining at every collision. The rates are for 10 Pa of the vapour in 100 Pa of N2, and are forward ones alone, so less is lost where the products rejoin. Surfaces, chains and routes of several steps aren't counted, and can be far faster. Against 5 measured rates of silanes' and aluminium alkyls' eliminations at high pressure, the rates were off by a mean factor of 18.1 in ωB97M-V, 19.8 in PBE0-D3(BJ) and 86.0 in r²SCAN-D4. As free-energy barriers, in ωB97M-V, 8 differences between them of over 0.2 eV (0.68 on average) were 29% off, and 100% had the right sign. So ωB97M-V missed our pass mark (tenfold, with differences under 50% off and 85% right in sign). No transition metal's rate was checked, nor the slowing at low pressure. These rates aren't in the simulation.", "Ru(acac)2(CO)2": {"fastest_at_400_°C": "Ru(acac)2(CO)2 → Ru(acac)2(CO) + CO", "log10 of a ceiling on the calculated channels' forward rate per second at 200, 300 and 400 °C": {"ωB97M-V": [0.8, 3.8, 5.8], "PBE0-D3(BJ)": [-1.2, 2.2, 4.5], "r²SCAN-D4": [-3.8, 0.0, 2.6], "ωB97M(2)": [-1.1, 2.2, 4.6], "CCSD(T)": [-0.4, 2.8, 5.1]}}, "SiH2Cl2": {"fastest_at_400_°C": "SiH2Cl2 → SiHCl + HCl", "log10 of the calculated channels' forward rate per second at 200, 300 and 400 °C": {"ωB97M-V": [-18.9, -13.3, -9.4], "PBE0-D3(BJ)": [-17.4, -12.1, -8.4], "r²SCAN-D4": [-18.2, -12.7, -8.9], "ωB97M(2)": [-19.7, -14.0, -10.0], "CCSD(T)": [-19.3, -13.6, -9.7]}}}}, "simulated_growth": {"about": "Simulated every 25 °C. Growth is the metal's atoms a nm² in the last cycle, and counts from 0.15. It's unlimited, as in chemical vapour deposition, if it's over 30 or if a dose of the precursor by itself still deposits over a quarter as much after 200 to 1,900 s of it, on the shared steps, which lack any traps or routes that this cycle's add. That deposit may then still be changing, by tenfold or more. What one reactant deposits otherwise is named at about that share, and etching is a net loss of the metal. Such rates assume an endless supply of gas. Self-limited growth needn't be saturated, since the cycle may clear the residues that stop a reactant by itself. A window is where growth is self-limited, the metal's share of the deposit is within 9 at.% of the film's, the precursor doesn't go on depositing with its residues, and no foreign solid is named. One is named only if it's favoured at the end of every dose (in unlimited growth, of the precursor's), among the elements and the incomplete set of compounds, nearly all binary, that were calculated. The face also has to hold over one atom a nm² of each of its foreign elements, even if only in whole ligands, so a solid may be favoured within a window too. Of several, the one that gains most for each of its atoms is named, though another may be more stable. All four functionals put every checked deposition from a halide, a carbonyl or RuO4 too far uphill, by about half of its enthalpy's mean size, so a lack of growth, or etching, may be false even where they agree.", "doubt": "The precursor's carbon has no sink in the model's main runs, so any that stays shuts the face, and limits the growth by assumption. A lack of deposition by the precursor alone, or a window's upper end, is therefore no sign that it's stable. In the other limit, if its carbon can also become graphite with no barrier, which may be too easy, the precursor alone still stops up to 650 °C in rev-vdW-DF2. Other residues, or fragments that don't reach bare C, can still shut the face, so that is no sign of stability either. Near or below the simulated amounts of O*, DFT's layers rebuild the face or react, so their saturation is unsure, and a real face may go on reacting.", "rev-vdW-DF2": {"outcomes": {"50 to 425 °C": "no growth of RuSi, with solid SiO2 favoured", "450 to 475 °C": "self-limited growth, off the film's composition, with solid SiO2 favoured", "500 to 650 °C": "self-limited growth, off the film's composition"}, "°C": [100, 150, 200, 250, 300, 350, 400], "Ru in a cycle": [0, 0.0061, 0, 0, 0.012, 0.031, 0.051], "Si in a cycle": [0, 0.0092, 0, 0.0057, 0.018, 0.046, 0.077], "Ru from the precursor alone, with no sink for its carbon": [0.0066, 0, 0, 0, 0, 0, 0], "Ru from the precursor alone, if its residues can form solids, and its carbon graphite, with no barrier": [0.0066, 0, 0, 0, 0.01, 0, 0], "still_changing_in_the_last_cycle": "150 °C", "C left in broken ligands by its first dose": [4.3, 7.6, 6.7, 8.3, 7.7, 5.7, 4.3], "at_400_°C_where_the_cycles_give_no_growth": {"left_on_each_nm2": {"Si*": 14, "O*": 9.1}, "most_limiting_step": "2 OH* → H2O* + O*, in the dose and purge of SiH2Cl2. Its barrier on the bare face is 0.44 eV. Made ten times faster both ways, it raises the growth a few cycles later from 0.051 to 0.14, the most of 44 tried that pile up no residue. Over the last 20 of 200 more cycles the mean growth is 0.19 with that haste, and 0.05 without."}}, "r²SCAN+rVV10": {"outcomes": {"50 to 500 °C": "no growth of RuSi, with solid SiO2 favoured", "525 to 550 °C": "self-limited growth, off the film's composition, with solid SiO2 favoured", "575 to 650 °C": "self-limited growth, off the film's composition"}, "°C": [100, 150, 200, 250, 300, 350, 400], "Ru in a cycle": [0, 0, 0.0067, 0, 0, 0, 0.0071], "Si in a cycle": [0.0055, 0, 0.01, 0, 0, 0.006, 0.011], "Ru from the precursor alone, with no sink for its carbon": [0, 0, 0, 0, 0, 0, 0], "Ru from the precursor alone, if its residues can form solids, and its carbon graphite, with no barrier": [0, 0, 0, 0, 0.023, 0, 0], "still_changing_in_the_last_cycle": "200 to 225 °C", "C left in broken ligands by its first dose": [4.6, 5.6, 8.5, 9.0, 8.8, 7.6, 6.2], "at_400_°C_where_the_cycles_give_no_growth": {"left_on_each_nm2": {"Si*": 14, "O*": 12}, "most_limiting_step": "2 OH* → H2O* + O*, in the dose and purge of SiH2Cl2. Its barrier on the bare face is 0.35 eV. Made ten times faster both ways, it raises the growth a few cycles later from 0.0071 to 0.042, the most of 42 tried that pile up no residue. Over the last 20 of 200 more cycles the mean growth is 0.062 with that haste, and 0.0071 without."}}, "optB88-vdW": {"outcomes": {"50 to 475 °C": "no growth of RuSi, with solid SiO2 favoured", "500 to 525 °C": "self-limited growth, off the film's composition, with solid SiO2 favoured", "550 to 650 °C": "self-limited growth, off the film's composition"}, "°C": [100, 150, 200, 250, 300, 350, 400], "Ru in a cycle": [0, 0.0057, 0, 0, 0, 0, 0], "Si in a cycle": [0.0051, 0.0085, 0, 0, 0, 0, 0], "Ru from the precursor alone, with no sink for its carbon": [0, 0, 0, 0, 0, 0, 0], "Ru from the precursor alone, if its residues can form solids, and its carbon graphite, with no barrier": [0, 0, 0.0089, 0, 0.0069, 0.013, 0], "still_changing_in_the_last_cycle": "175 to 200 °C", "C left in broken ligands by its first dose": [7.2, 7.5, 8.2, 9.0, 9.0, 8.1, 6.5], "at_400_°C_where_the_cycles_give_no_growth": {"left_on_each_nm2": {"Si*": 12, "O*": 12}, "most_limiting_step": "None was found within a few cycles, but making 2 OH* → H2O* + O* ten times faster both ways helps later. Over the last 20 of 200 more cycles the mean growth is 0.005 with that haste, and 1.2e-05 without. No other step was followed so long."}}, "RPBE": {"outcomes": {"50 to 650 °C": "no growth of RuSi"}, "°C": [100, 150, 200, 250, 300, 350, 400], "Ru in a cycle": [0, 0, 0, 0, 0, 0, 0], "Si in a cycle": [0, 0, 0, 0, 0, 0, 0], "Ru from the precursor alone, with no sink for its carbon": [0, 0, 0, 0, 0, 0, 0], "Ru from the precursor alone, if its residues can form solids, and its carbon graphite, with no barrier": [0, 0, 0, 0, 0, 0, 0], "C left in broken ligands by its first dose": [0, 0, 0, 0, 0, 0, 0], "at_400_°C_where_the_cycles_give_no_growth": {"left_on_each_nm2": {"Si*": 6.1}}}, "rev-vdW-DF2, if every adsorbate crowds every other": {"50 °C": "no growth of RuSi", "75 to 275 °C": "no growth of RuSi, with solid SiO2 favoured", "300 to 650 °C": "no growth of RuSi"}, "rev-vdW-DF2, if a metal atom can join or leave the film with one halogen, as at a kink": {"50 to 425 °C": "no growth of RuSi, with solid SiO2 favoured", "450 to 475 °C": "self-limited growth, off the film's composition, with solid SiO2 favoured", "500 to 650 °C": "self-limited growth, off the film's composition"}}, "one_simulated_cycle": {"about": "Cycle 61 of rev-vdW-DF2's simulation at 450 °C, on each nm². Only the largest amounts are given.", "doses": [{"dose": "Ru(acac)2(CO)2", "gases_given_off_less_taken_up": {"H2(g)": 1.2, "CO(g)": 0.94, "Ru(acac)2(CO)2(g)": -0.18, "C2H2(g)": 0.0082}, "left_after_its_purge": {"Si*": 12, "O*": 4.1, "C2*": 0.4, "C*": 0.37}, "change_in_solids": {"Ru2Si3(s)": 0.087}}, {"dose": "SiH2Cl2", "gases_given_off_less_taken_up": {"SiH2Cl2(g)": -170000, "SiCl2(g)": 170000, "H2(g)": 170000, "C2H2(g)": 0.51, "HCl(g)": 0.49, "H2O(g)": 0.079, "SiHCl3(g)": 0.054}, "left_after_its_purge": {"Si*": 13, "O*": 4.0}, "change_in_solids": {}}]}, "simulated_window_up_to_400_°C": {"rev-vdW-DF2": "none", "r²SCAN+rVV10": "none", "optB88-vdW": "none", "RPBE": "none", "agreement": "No functional has one.", "rev-vdW-DF2, if every adsorbate crowds every other": "none", "rev-vdW-DF2, if the steps whose tops weren't found have no barrier": "none", "rev-vdW-DF2, if a metal atom can join or leave the film with one halogen, as at a kink": "none"}}